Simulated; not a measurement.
{"formula": "C14H12Br4Hg2N4", "space_group": "P-1", "property": "electric field gradients and quadrupole couplings", "method": {"name": "r²SCAN+rVV10", "program": "dft", "known_error": "These runs use's own PAW data, which differ from the ground state's."}, "notes": ["The gradients are for atoms at rest. Vzz is the tensor's principal value of largest size. A coupling is the size of eQVzz/h, for the isotope's tabulated quadrupole moment Q (Stone, IAEA, INDC(NDS)-0833, 2021). A site's number counts its element's sites in the structure's order.", "Spin–orbit coupling is left out, which can move the gradients at and beside Hg. In our tests it moved some heavy elements' by next to nothing, and Bi's in Bi₂Se₃ by over half.", "Our tests had no ²H, and no ¹⁴N in a molecule. Where water or a CH₃, NH₃ or NH₄ group turns, a measured coupling is an average, and can be far smaller.", "The remaining notes are on the crystal's structure and ground state.", "In a crystal of molecules, the gap in r²SCAN+rVV10 was typically 35 to 45% narrower than by G₀W₀ in our tests."], "caution": "Some of these results are doubtful; see the notes after them.", "structure": {"cell": {"a": 7.401, "b": 9.069, "c": 15.523, "alpha": 106.3, "beta": 94.86, "gamma": 107.32}, "sites": [["Hg", "2i", 0.1109, 0.1393, 0.1259], ["Hg", "2i", 0.3445, 0.4369, 0.3644], ["C", "2i", 0.0083, 0.2586, 0.8366], ["C", "2i", 0.0832, 0.3552, 0.7839], ["C", "2i", 0.0732, 0.3138, 0.9304], ["C", "2i", 0.1716, 0.8957, 0.4878], ["C", "2i", 0.2012, 0.7468, 0.4591], ["C", "2i", 0.2236, 0.5074, 0.8255], ["C", "2i", 0.217, 0.4651, 0.9725], ["C", "2i", 0.2631, 0.0163, 0.4521], ["C", "2i", 0.2915, 0.5616, 0.9189], ["C", "2i", 0.288, 0.5233, 0.0707], ["C", "2i", 0.3795, 0.983, 0.3889], ["C", "2i", 0.401, 0.6784, 0.1265], ["C", "2i", 0.4009, 0.8305, 0.3632], ["C", "2i", 0.4691, 0.208, 0.7033], ["N", "2i", 0.2521, 0.4279, 0.1255], ["N", "2i", 0.3136, 0.7148, 0.3986], ["N", "2i", 0.3362, 0.5146, 0.2097], ["N", "2i", 0.4255, 0.666, 0.2107], ["H", "2i", 0.0318, 0.3134, 0.7107], ["H", "2i", 0.0084, 0.2408, 0.9714], ["H", "2i", 0.1038, 0.8589, 0.1952], ["H", "2i", 0.0818, 0.9153, 0.5384], ["H", "2i", 0.1351, 0.6504, 0.4866], ["H", "2i", 0.2475, 0.1358, 0.4737], ["H", "2i", 0.2808, 0.5841, 0.7851], ["H", "2i", 0.4033, 0.6796, 0.9498], ["H", "2i", 0.364, 0.2517, 0.6739], ["H", "2i", 0.3927, 0.0999, 0.7202], ["H", "2i", 0.4534, 0.0744, 0.3598], ["H", "2i", 0.4616, 0.7922, 0.1135], ["Br", "2i", -0.0013, 0.255, 0.3188], ["Br", "2i", 0.2359, 0.9722, 0.9472], ["Br", "2i", 0.2993, 0.4652, 0.5774], ["Br", "2i", 0.4233, 0.142, 0.2036]], "relaxed_in": "r²SCAN+rVV10", "starting_structure": "a measured one from the Crystallography Open Database"}, "values": {"sites": {"Hg1": {"Vzz_1e21_V_per_m2": -40.3, "asymmetry": 0.36, "Vzz_axis": "towards a neighbouring Br", "isotope": "201Hg", "quadrupole_coupling_size_MHz": 377, "highest_NQR_line_MHz": 192}, "Hg2": {"Vzz_1e21_V_per_m2": -36.2, "asymmetry": 0.6, "Vzz_axis": "towards a neighbouring Br", "isotope": "201Hg", "quadrupole_coupling_size_MHz": 339, "highest_NQR_line_MHz": 179}, "C1": {"Vzz_1e21_V_per_m2": 3.25, "asymmetry": 0.11}, "C2": {"Vzz_1e21_V_per_m2": 3.24, "asymmetry": 0.18}, "C3": {"Vzz_1e21_V_per_m2": 3.03, "asymmetry": 0.14}, "C4": {"Vzz_1e21_V_per_m2": 3.31, "asymmetry": 0.07}, "C5": {"Vzz_1e21_V_per_m2": 3.47, "asymmetry": 0.68}, "C6": {"Vzz_1e21_V_per_m2": 3.56, "asymmetry": 0.05}, "C7": {"Vzz_1e21_V_per_m2": 2.38, "asymmetry": 0.77}, "C8": {"Vzz_1e21_V_per_m2": 4.21, "asymmetry": 0.01}, "C9": {"Vzz_1e21_V_per_m2": 3.09, "asymmetry": 0.2}, "C10": {"Vzz_1e21_V_per_m2": -2.0, "asymmetry": 0.47}, "C11": {"Vzz_1e21_V_per_m2": 3.36, "asymmetry": 0.13}, "C12": {"Vzz_1e21_V_per_m2": -2.62, "asymmetry": 0.02}, "C13": {"Vzz_1e21_V_per_m2": 2.52, "asymmetry": 0.68}, "C14": {"Vzz_1e21_V_per_m2": 3.66, "asymmetry": 0.39}, "N1": {"Vzz_1e21_V_per_m2": -7.04, "asymmetry": 0.55, "isotope": "14N", "quadrupole_coupling_size_MHz": 3.48, "highest_NQR_line_MHz": 3.09}, "N2": {"Vzz_1e21_V_per_m2": -7.47, "asymmetry": 0.24, "isotope": "14N", "quadrupole_coupling_size_MHz": 3.69, "highest_NQR_line_MHz": 2.99}, "N3": {"Vzz_1e21_V_per_m2": 7.76, "asymmetry": 0.84, "isotope": "14N", "quadrupole_coupling_size_MHz": 3.83, "highest_NQR_line_MHz": 3.68}, "N4": {"Vzz_1e21_V_per_m2": -4.99, "asymmetry": 0.62, "isotope": "14N", "quadrupole_coupling_size_MHz": 2.46, "highest_NQR_line_MHz": 2.23}, "H1": {"Vzz_1e21_V_per_m2": 2.78, "asymmetry": 0.06, "isotope": "2H", "quadrupole_coupling_size_MHz": 0.192, "highest_NQR_line_MHz": 0.147}, "H2": {"Vzz_1e21_V_per_m2": 2.76, "asymmetry": 0.07, "isotope": "2H", "quadrupole_coupling_size_MHz": 0.191, "highest_NQR_line_MHz": 0.147}, "H3": {"Vzz_1e21_V_per_m2": 2.72, "asymmetry": 0.07, "isotope": "2H", "quadrupole_coupling_size_MHz": 0.188, "highest_NQR_line_MHz": 0.144}, "H4": {"Vzz_1e21_V_per_m2": 2.74, "asymmetry": 0.05, "isotope": "2H", "quadrupole_coupling_size_MHz": 0.19, "highest_NQR_line_MHz": 0.144}, "H5": {"Vzz_1e21_V_per_m2": 2.65, "asymmetry": 0.09, "isotope": "2H", "quadrupole_coupling_size_MHz": 0.183, "highest_NQR_line_MHz": 0.141}, "H6": {"Vzz_1e21_V_per_m2": 2.64, "asymmetry": 0.05, "isotope": "2H", "quadrupole_coupling_size_MHz": 0.182, "highest_NQR_line_MHz": 0.139}, "H7": {"Vzz_1e21_V_per_m2": 2.73, "asymmetry": 0.06, "isotope": "2H", "quadrupole_coupling_size_MHz": 0.189, "highest_NQR_line_MHz": 0.144}, "H8": {"Vzz_1e21_V_per_m2": 2.74, "asymmetry": 0.07, "isotope": "2H", "quadrupole_coupling_size_MHz": 0.189, "highest_NQR_line_MHz": 0.145}, "H9": {"Vzz_1e21_V_per_m2": 2.48, "asymmetry": 0.06, "isotope": "2H", "quadrupole_coupling_size_MHz": 0.172, "highest_NQR_line_MHz": 0.131}, "H10": {"Vzz_1e21_V_per_m2": 2.57, "asymmetry": 0.08, "isotope": "2H", "quadrupole_coupling_size_MHz": 0.178, "highest_NQR_line_MHz": 0.137}, "H11": {"Vzz_1e21_V_per_m2": 2.7, "asymmetry": 0.08, "isotope": "2H", "quadrupole_coupling_size_MHz": 0.186, "highest_NQR_line_MHz": 0.144}, "H12": {"Vzz_1e21_V_per_m2": 2.74, "asymmetry": 0.11, "isotope": "2H", "quadrupole_coupling_size_MHz": 0.189, "highest_NQR_line_MHz": 0.147}, "Br1": {"Vzz_1e21_V_per_m2": 41.3, "asymmetry": 0.25, "isotope": "79Br", "quadrupole_coupling_size_MHz": 308, "highest_NQR_line_MHz": 156}, "Br2": {"Vzz_1e21_V_per_m2": 43.3, "asymmetry": 0.2, "isotope": "79Br", "quadrupole_coupling_size_MHz": 323, "highest_NQR_line_MHz": 163}, "Br3": {"Vzz_1e21_V_per_m2": 40.6, "asymmetry": 0.16, "isotope": "79Br", "quadrupole_coupling_size_MHz": 303, "highest_NQR_line_MHz": 152}, "Br4": {"Vzz_1e21_V_per_m2": 42.8, "asymmetry": 0.15, "isotope": "79Br", "quadrupole_coupling_size_MHz": 320, "highest_NQR_line_MHz": 160}}}, "ground_state": {"method": "r²SCAN+rVV10", "program": "dft", "energy_above_hull_meV_per_atom": 268, "magnetic_order": "none"}, "notes_on_the_results": {"notes": ["We haven't compared a gradient at Hg1 and Hg2 with measurement, so the known error doesn't cover it.", "Where the asymmetry is near 1, Vzz's sign and axis say little.", "The remaining notes are on the crystal's structure and ground state.", "Its volume ends 5% smaller than in the measured structure from which it began. The calculation leaves out thermal and zero-point expansion."]}, "run_times": {"this_property": ["r²SCAN+rVV10 single point with electric field gradients (72 atoms, 48 k-points): 4.0 min on 4 vCPUs (Intel Xeon)."]}}